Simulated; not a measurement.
{"formula": "BaSrTi2O6", "space_group": "I4mm", "property": "core-level binding energy in X-ray photoemission", "of": {"line": "Ti 2p3/2"}, "method": {"name": "HSE06 without the valence electrons' spin–orbit coupling, with a core electron taken out of one atom in a supercell of 80 atoms, and the valence electrons relaxed (ΔSCF)", "program": "dft", "known_error": "In our tests without moments, this calculation in HSE06 missed 25 measured lines of B to Ti by 0.45 eV on average, mostly on the low side."}, "notes": ["The hole leaves the supercell charged. The DFT code adds 0.38 eV for its periodic images, with the electrons' permittivity of 5.2 to 5.7 that it gives in r²SCAN.", "Counted from the valence band's top, an energy tells as much of that top as of the atom's charge, and a spectrum that is counted from the Fermi level would lie higher.", "The energies are the calculation's own, with no measured line to set their scale. In the supercell, the DFT code's search for a lower state of the electrons was off. Satellites, vibrations and surfaces are left out.", "The remaining notes are on the crystal's structure and ground state.", "The gap in r²SCAN is typically 20 to 30% too narrow, by our tests."], "values": {"binding_energy_from_the_valence_band_top_eV": 455.52, "counted_from": "the valence band's top"}, "structure": {"cell": {"a": 5.574, "c": 8.021}, "sites": [["Ba", "2a", 0, 0, 0], ["Sr", "2a", 0, 0, 0.4944], ["Ti", "4b", 0, 0.5, 0.2428], ["O", "4b", 0, 0.5, 0.0125], ["O", "8c", 0.2489, 0.2489, 0.2593]], "relaxed_in": "r²SCAN", "starting_structure": "an ordered model of a disordered alloy, made by putting other elements into a structure from the Materials Project or the Crystallography Open Database and relaxing it with the learned potential PET-OMat"}, "ground_state": {"method": "r²SCAN", "program": "dft", "energy_above_hull_meV_per_atom": 10, "magnetic_order": "none"}, "notes_on_the_results": {"notes": ["The same calculation in plain r²SCAN gives 458.28 eV. Part of that difference is the core's own, and alike in all of the element's crystals."]}, "run_times": {"this_property": ["HSE06 single point (10 atoms, 72 k-points): 15 s on 16 vCPUs (AMD EPYC).", "r²SCAN DFPT permittivity and Born charges with their ground state (10 atoms, 144 k-points, further k-points of its own for the field's response): 14 s on 16 vCPUs (AMD EPYC).", "pydefect, image-charge correction: 2 s on 4 vCPUs (AMD EPYC).", "HSE06 ΔSCF core-level binding energy from a ground state and a spin-polarised core-hole run (80 atoms, 9 k-points): 23 min on 32 vCPUs (AMD EPYC).", "r²SCAN single point (10 atoms, 72 k-points): 6 s on 4 vCPUs (AMD EPYC).", "r²SCAN ΔSCF core-level binding energy from a ground state and a spin-polarised core-hole run (80 atoms, 9 k-points): 99 s on 16 vCPUs (AMD EPYC).", "Together these used 13 vCPU-hours."]}}